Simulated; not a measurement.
{"formula": "ScMnCu4Ga2", "space_group": "P4/mmm", "property": "plasma frequency and Fermi velocity", "method": {"name": "r²SCAN", "program": "The DFT code and BoltzTraP2 26.3.1", "known_error": "In our tests on 28 metals, its plasma frequencies missed the measured ones by 13% in the median and were mostly too high, most of all in the magnets Fe and FeSn, at 1.7 and 2.6 times the measured."}, "notes": ["BoltzTraP2 interpolated the bands from 432 irreducible k-points. The sums over the Fermi surface are at 300 K, without spin–orbit coupling. The plasma frequency is Drude's, unscreened. All electrons are taken to have one mean free path λ, which isn't calculated. Correlations that make electrons heavier are left out.", "These are the figures of the magnetic order that is given, and can change much with that order.", "The remaining notes are on the crystal's structure and ground state.", "r²SCAN can give a metal moments that are too large, or that the real one lacks, and can choose the wrong order."], "values": {"plasma_frequency_eV": 4.84, "rms_fermi_velocity_1e5_m_per_s": 6.61, "resistivity_times_mean_free_path_1e-16_ohm_m2": 14.6, "lowest_plasma_frequency_eV": 4.4, "highest_plasma_frequency_eV": 5.04, "resistivity_times_mean_free_path_along_best_axis_1e-16_ohm_m2": 13.6, "resistivity_times_mean_free_path_along_worst_axis_1e-16_ohm_m2": 17.0, "spin_polarisation_of_current_percent": 5}, "structure": {"cell": {"a": 4.274, "c": 6.02}, "sites": [["Sc", "1a", 0, 0, 0], ["Mn", "1d", 0.5, 0.5, 0.5], ["Cu", "4i", 0, 0.5, 0.2643], ["Ga", "1b", 0, 0, 0.5], ["Ga", "1c", 0.5, 0.5, 0]], "relaxed_in": "r²SCAN", "starting_structure": "a calculated one from the Open Quantum Materials Database"}, "ground_state": {"method": "r²SCAN", "program": "dft", "energy_above_hull_meV_per_atom": 58, "magnetic_order": "ferromagnetic"}, "notes_on_the_results": {"notes": ["The plasma frequency is 5.04 eV in the ab plane and 4.40 along c, with a root mean square of 4.84.", "The resistivity times λ is 13.6 × 10⁻¹⁶ Ω m² in the ab plane and 17.0 along c, with a harmonic mean of 14.6.", "The mean plasma frequency is 3.51 eV for the majority spin and 3.33 eV for the minority spin, which add in squares. In these sums the two spins have 0.12 and 0.16 states per eV and atom, with root-mean-square velocities of 7.40 and 5.98 × 10⁵ m/s. With one relaxation time, the current's spin polarisation is 5%, in favour of the majority spin."]}, "run_times": {"this_property": ["r²SCAN single point with band energies, 5 runs (8 atoms, 768 k-points, spin-polarised): from 11 s (bands at 75 k-points) to 25 s (bands at 320 k-points) on 16 vCPUs (AMD EPYC), summing to 88 s.", "BoltzTraP2, band interpolation and Boltzmann transport, 3 runs (8 atoms): from 29 s (11 bands, 75 irreducible k-points) to 47 s (12 bands, 432 irreducible k-points) on 4 vCPUs (AMD EPYC), summing to 2.0 min.", "Together these used 31 vCPU-minutes."]}}